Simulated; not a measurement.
{"formula": "PdPt3Ga4", "space_group": "R3", "property": "electric field gradients and quadrupole couplings", "method": {"name": "r²SCAN", "program": "our DFT code", "known_error": "These runs use's own PAW data, which differ from the ground state's."}, "notes": ["The gradients are for atoms at rest. Vzz is the tensor's principal value of largest size. A coupling is the size of eQVzz/h, for the isotope's tabulated quadrupole moment Q (Stone, IAEA, INDC(NDS)-0833, 2021). A site's number counts its element's sites in the structure's order.", "Spin–orbit coupling is left out, which can move the gradients at and beside Pt. In our tests it moved some heavy elements' by next to nothing, and Bi's in Bi₂Se₃ by over half.", "We haven't compared a gradient at Pt with measurement, so the known error doesn't cover it."], "caution": "Some of these results are doubtful; see the notes after them.", "structure": {"cell": {"a": 6.937, "c": 8.548}, "sites": [["Pd", "3a", 0, 0, 0], ["Pt", "9b", 0.0273, 0.7612, 0.4717], ["Ga", "3a", 0, 0, 0.6969], ["Ga", "9b", 0.1031, 0.3937, 0.9067]], "relaxed_in": "r²SCAN", "starting_structure": "a calculated one from the Open Quantum Materials Database"}, "values": {"sites": {"Pd": {"Vzz_1e21_V_per_m2": 1.36, "asymmetry": 0.0, "isotope": "105Pd", "quadrupole_coupling_size_MHz": 21.7, "highest_NQR_line_MHz": 6.52}, "Pt": {"Vzz_1e21_V_per_m2": 1.41, "asymmetry": 0.76, "Vzz_axis": "at 12° to its shortest bond (to Ga)"}, "Ga1": {"Vzz_1e21_V_per_m2": -3.96, "asymmetry": 0.0, "isotope": "69Ga", "quadrupole_coupling_size_MHz": 16.4, "highest_NQR_line_MHz": 8.19}, "Ga2": {"Vzz_1e21_V_per_m2": -5.89, "asymmetry": 0.3, "isotope": "69Ga", "quadrupole_coupling_size_MHz": 24.4, "highest_NQR_line_MHz": 12.4}}}, "ground_state": {"method": "r²SCAN", "program": "our DFT code", "energy_above_hull_meV_per_atom": 13, "magnetic_order": "none"}, "notes_on_the_results": {"notes": ["At Pt, a coarser mesh of k-points changes the gradient by 6%.", "By Löwdin's projections in our DFT code, Pt's d orbitals hold 9.02 electrons, and dxy + dx²−y² − (dxz + dyz)/2 − dz² is +0.03, with z along the axis of Vzz. These counts move charge from anions to cations, so they compare only between sites with like neighbours, and to about 0.03 electron. A positive imbalance makes Vzz more positive, but uneven p orbitals, which aren't counted, often outweigh it.", "The gradient at Pd and Pt is what is left of large parts that cancel. In our repeats of gradients over 0.3 × 10²¹ V/m² that passed our other checks, our DFT code's and VASP's sizes differed by over a quarter at 3 of 36 sites of Pd.", "At Pd, Ga1 and Ga2, a coarser mesh of k-points may change the gradient by up to a quarter, or by 0.04 × 10²¹ V/m² where it is small."]}, "run_times": {"this_property": ["Our DFT code, r²SCAN single point with electric field gradients (8 atoms, 3,456 k-points): 23 s on 16 vCPUs (Intel Xeon).", "Our DFT code, r²SCAN single point with electric field gradients on a coarser k-mesh as a check (8 atoms, 1,458 k-points): 99 s on 4 vCPUs (Intel Xeon).", "Our DFT code, r²SCAN single point (8 atoms, 686 k-points): 48 s on 4 vCPUs (AMD EPYC).", "Together these used 16 vCPU-minutes."]}}